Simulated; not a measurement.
{"fragment": "N2O", "formula": "N2O", "face": "Co(0001)", "about": "Part of a network of reactions for the thermal atomic layer deposition of Co on itself. The slab was cut from the crystal at rev-vdW-DF2's lattice (a = 2.478, c = 4.003 Å), and is 6.0 Å thick, with its lowest 50% of atoms held. It's a magnet in rev-vdW-DF2, with up to 1.7 μB on an atom, and the learned potentials that proposed its structures take no spin. In rev-vdW-DF2's tests of this slab with Cl, CO and an adatom, a finer k-mesh than the energies' moved an energy of adsorption by up to 0.02 eV (1.2%), a wider cell (where the site was the same) by 0.01 eV (0.7%), and more held layers by 0.02 eV (0.9%), where the percentages are of those energies' mean size. r²SCAN+rVV10 makes the clean slab a stronger magnet than rev-vdW-DF2 does (1.80 μB an atom against 1.67), and can stand apart on it: counted from CH₄ and H₂, it puts a C atom 0.67 eV higher, against at most 0.13 on the pure metals without spin.", "method": "Plane-wave PAW DFT. rev-vdW-DF2 made the structures and vibrations, from starts that learned potentials proposed, and r²SCAN+rVV10, optB88-vdW and RPBE are single points on those structures. optB88-vdW is close kin to rev-vdW-DF2, so their agreement shows little, and RPBE has no dispersion, so it binds large fragments too weakly. A star marks what is adsorbed. Each fragment is alone in its cell on a clean face, where a film that grows is crowded and rough. Energies are electronic, with no zero-point energy unless they say so. The slab is Co64, with its lowest 32 atoms held, in a cell of 0.85 nm² by 22.5 Å, with a dipole correction. Its k-mesh is 2×2 shifted for structures and 3×3 shifted for energies, which are extrapolated from a Gaussian smearing of 0.2 eV. Each energy had a search for lower electronic states. rev-vdW-DF2's also tested for a magnet, and the other methods have spin only where it found one. Free molecules and solids were relaxed in rev-vdW-DF2 too, in cells and meshes of their own, and each method has one cutoff for them and the slab. Atoms count as bonded within 1.22 times the sum of their covalent radii plus 0.1 Å, and hollows of different stacking aren't told apart. Wavenumbers are with the slab held still, so by the reduced mass the stretch of a bond to one of its atoms is too low, by up to about half where that atom is much the lighter.", "search": "The learned potential PET-MAD relaxed 112 starts, which were made by bringing the free molecule down onto the face, and as that could put its centre on the slab, 48 more that were docked. It then tried 64 changes to the lowest. Another learned potential relaxed 144 more starts. DFT relaxed 5 of the proposed structures.", "known_errors": ["Against 9 binding energies of H, O and small molecules on Ru, Rh and Ir, derived from measurements, the mean absolute error was 0.33 eV (29% of the mean size) in rev-vdW-DF2, 0.49 (43%) in r²SCAN+rVV10, 0.33 (29%) in optB88-vdW and 0.29 (25%) in RPBE. In rev-vdW-DF2, all of them were too strong. RPBE's error is mostly that of NH₃ and two alkanes, which it binds too weakly or not at all. In rev-vdW-DF2, 7 differences between them of over 0.2 eV (0.61 on average) were 25% off, and 100% had the right sign. So rev-vdW-DF2 missed our pass mark (0.2 eV and 25%, with differences under 50% off and 85% right in sign). Trends between faces are barely tested. No measured case had a halogen, a precursor or a large ligand, or was on Mo or a compound.", "A random 75 early fragments were searched again, about three times as hard and from another seed. In rev-vdW-DF2 that found a state over 0.1 eV lower (3% of a mean formation energy) in 6 of them, by at most 0.8 eV. The larger ones among them had had about 50 to 65 starts on PET-MAD, where later ones have 112."], "first_starts_that_became_something_else_on_PET-MAD": {"N2* + O*": 1}, "adsorption_energy_eV": {"reaction": "N2O(g) → N2O*", "rev-vdW-DF2": -0.82, "r²SCAN+rVV10": -0.93, "optB88-vdW": -0.82, "RPBE": 0.28, "range": "1.21 eV, 170% of their mean size (0.11 eV without RPBE)", "signs": "differ, but only by RPBE's"}, "formation_energy_eV": {"reaction": "2 NH3(g) + H2O(g) → N2O* + 4 H2(g)", "rev-vdW-DF2": 3.57, "r²SCAN+rVV10": 3.95, "optB88-vdW": 3.48, "RPBE": 4.64, "range": "1.16 eV, 30% of their mean size (0.47 eV without RPBE)", "signs": "agree"}, "desorption": {"about": "Whole, by detailed balance with an ideal gas, assuming that every collision sticks with no barrier, on 15 sites a nm². It may react sooner. The adsorbate's atoms vibrate harmonically on a rigid slab, with imaginary modes and those under 50 cm⁻¹ raised to that, which understates the entropy of what is loosely bound.", "°C": [200, 300, 400], "rev-vdW-DF2_zero_point_change_on_adsorbing_eV": -0.04, "free_energy_of_adsorption_at_10_Pa_eV": {"rev-vdW-DF2": [0.34, 0.59, 0.83], "r²SCAN+rVV10": [0.22, 0.47, 0.71], "optB88-vdW": [0.34, 0.58, 0.83]}, "log10_rate_constant_per_s": {"rev-vdW-DF2": [7.7, 9.2, 10.2], "r²SCAN+rVV10": [6.4, 8.2, 9.3], "optB88-vdW": [7.7, 9.2, 10.2], "range": [1.3, 1.0, 0.9]}, "unbound_at_this_structure_or_too_weakly_bound_for_a_rate_in": ["RPBE"]}, "in_rev-vdW-DF2": {"bonded": "N to 3 Co; N to 1 Co; O to 1 Co", "bonds_to_the_slab_Å": {"N1–Co(s)": [1.86, 1.92, 2.0], "N2–Co(s)": [2.04], "O3–Co(s)": [1.91]}, "own_bonds_Å": {"N1–N2": 1.32, "N2–O3": 1.38}, "bader_charge_e": -1.18, "bader_charges_e": {"N1": -0.63, "N2": 0.04, "O3": -0.6}, "work_function_eV": {"clean": 5.21, "with_it": 5.62}, "d_band_centre_of_the_bonded_atoms_when_clean_eV": -1.39, "moment_of_the_cell_μB": {"clean": 106.89, "with_it": 106.06}, "largest_move_of_a_slab_atom_Å": 0.17, "wavenumbers_cm-1": "92 182 246 314 381 415 684 731 1022", "poses_and_their_eV_above_it_on_the_structures_mesh": [["N to 3 Co; N to 1 Co; O to 1 Co", 0.0], ["N to 3 Co; N to 1 Co; O to 1 Co", 0.04], ["N to 3 Co; N to 1 Co", 0.16], ["N to 3 Co", 0.3]], "structure_Å": "N1 0.00 0.00 1.25; N2 -1.08 -0.34 1.93; O3 -2.06 0.62 1.91; Co(s) 1.29 -0.87 0.13; Co(s) 0.08 1.37 0.00; Co(s) -1.22 -0.94 -0.01; Co(s) -2.43 1.32 0.17"}, "doubts": ["Some of these results are doubtful; see the notes after them."], "notes_on_the_results": {"doubts": ["In DFT 1 of its 5 starts didn't stay whole, and the lowest of those became N2* + O*, so this minimum may be a high and short-lived one, whose energy is no guide to how strongly the face binds it."]}, "run_times": ["a search for a fragment's poses with the learned potential PET-MAD (67 atoms): 469 s on 16 vCPUs (Intel Xeon).", "relaxations with a learned potential, and not DFT (67 atoms): 20 s on one shared H100.", "rev-vdW-DF2 relaxation of a slab, 6 runs (64 to 67 atoms): 82 to 432 s each on 16 vCPUs (AMD EPYC, Intel Xeon).", "rev-vdW-DF2 single point on a slab, with a search for lower electronic states, 3 runs (64 to 67 atoms): 132 to 294 s each on 16 vCPUs (AMD EPYC, Intel Xeon).", "r²SCAN+rVV10 single point on a slab, with a search for lower electronic states, 2 runs (64 to 67 atoms): 241 to 384 s each on 16 vCPUs (AMD EPYC).", "optB88-vdW single point on a slab, with a search for lower electronic states, 2 runs (64 to 67 atoms): 277 to 480 s each on 16 vCPUs (Intel Xeon).", "RPBE single point on a slab, with a search for lower electronic states, 2 runs (64 to 67 atoms): 124 to 176 s each on 16 vCPUs (AMD EPYC, Intel Xeon).", "rev-vdW-DF2 force constants of an adsorbate by finite differences in the DFT code (67 atoms): 1,154 s on 16 vCPUs (Intel Xeon)."]}